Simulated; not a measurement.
{"formula": "BaWO4", "space_group": "I4_1/a", "property": "how the gap and the moments change with volume and pressure", "method": {"name": "a calculation under pressure, starting from the crystal as relaxed in r²SCAN+rVV10", "program": "our DFT code", "run_in": "r²SCAN+rVV10", "as_run": ["Our DFT code calculated the response to pressure, in r²SCAN+rVV10."], "in_general": "The crystal is held at 2% less and more volume, or 1% if its gap is narrow, with its shape and atoms relaxed, in the ground state's own method and magnetic order. The gap is that method's own, and not a hybrid's. No slope counts where the two sides differ widely, as when another band edge or spin state takes over. Our DFT code or VASP gives each cell's forces, stress, moments and levels. Our DFT code relaxes the atoms, and our own scripts do so for VASP, whose stress they correct for its cutoff. They also choose the cells and take differences."}, "values": {"gap's_slope_with_the_logarithm_of_the_volume_in_eV": 0.32, "gap's_slope_with_pressure_in_meV_per_GPa": -4.7, "least_direct_gap's_slope_with_the_logarithm_of_the_volume_in_eV": -0.23, "growth_of_the_moments_for_1%_more_volume_in_%": null, "bulk_modulus_under_hydrostatic_pressure_in_GPa": 67}, "structure": {"origin_choice": 2, "cell": {"a": 5.613, "c": 12.58}, "sites": [["Ba", "4a", 0, 0.25, 0.125], ["W", "4b", 0, 0.25, 0.625], ["O", "16f", 0.1277, 0.0197, 0.7043]], "relaxed_in": "r²SCAN+rVV10", "starting_structure": "a calculated one from the Materials Project"}, "notes_on_the_results": {"notes": ["Our DFT code calculated the response to pressure, in r²SCAN+rVV10.", "Under pressure: with 2% less and more volume (steps of 0.02 in ln V), and the shape and atoms relaxed, the pressure changes by +1.40 and −1.28 GPa, which is a bulk modulus of 66.9 GPa. Each 1% of volume changes a by 0.26% and c by 0.47%.", "The r²SCAN+rVV10 gap changes by −7 meV when squeezed and by +6 meV when stretched, so dE/d ln V is 0.32 eV and dE/dP is −4.7 meV per GPa.", "The least direct gap changes by +5 meV when squeezed and by −4 meV when stretched, so its dE/d ln V is −0.23 eV and its dE/dP is 3.4 meV per GPa."]}, "run_times": {"this_calculation": ["Our DFT code, r²SCAN+rVV10 relaxation in a fixed cell, 7 runs (12 atoms, 200 k-points): from 11 s (1 step) to 54 s (5 steps) on 16 vCPUs, summing to 2.9 min.", "Our DFT code, r²SCAN+rVV10 single point with band energies, 3 runs (12 atoms, 4×4×4 k-mesh): from 22 s (bands at 24 k-points) to 34 s (bands at 44 k-points) on 4 vCPUs (Intel Xeon), summing to 83 s.", "Together these used 51 vCPU-minutes."]}}